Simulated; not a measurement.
{"formula": "LaZnTl", "space_group": "P6_3/mmc", "property": "plasma frequency and Fermi velocity", "method": {"name": "r²SCAN", "program": "The DFT code and BoltzTraP2 26.3.1", "known_error": "In our tests on 28 metals, its plasma frequencies missed the measured ones by 13% in the median and were mostly too high, most of all in the magnets Fe and FeSn, at 1.7 and 2.6 times the measured."}, "notes": ["BoltzTraP2 interpolated the bands from 120 irreducible k-points. The sums over the Fermi surface are at 300 K, without spin–orbit coupling. The plasma frequency is Drude's, unscreened. All electrons are taken to have one mean free path λ, which isn't calculated. Correlations that make electrons heavier are left out.", "These are the figures of the magnetic order that is given, and can change much with that order.", "The remaining notes are on the crystal's structure and ground state.", "A real form can lie above another if it is made at high pressure or temperature. DFT can also misrank two forms, as r²SCAN puts rutile above anatase, and hcp Co above bcc."], "caution": "The crystal's structure or ground state is in some doubt; see the notes after the results.", "structure": {"cell": {"a": 4.763, "c": 8.003}, "sites": [["La", "2a", 0, 0, 0], ["Zn", "2c", "1/3", "2/3", 0.25], ["Tl", "2d", "1/3", "2/3", 0.75]], "relaxed_in": "r²SCAN", "starting_structure": "a calculated one from the Materials Project"}, "values": {"plasma_frequency_eV": 2.67, "rms_fermi_velocity_1e5_m_per_s": 4.96, "resistivity_times_mean_free_path_1e-16_ohm_m2": 37.0, "lowest_plasma_frequency_eV": 2.12, "highest_plasma_frequency_eV": 2.91, "resistivity_times_mean_free_path_along_best_axis_1e-16_ohm_m2": 33.4, "resistivity_times_mean_free_path_along_worst_axis_1e-16_ohm_m2": 47.1, "spin_polarisation_of_current_percent": -2}, "ground_state": {"method": "r²SCAN", "program": "dft", "energy_above_hull_meV_per_atom": 45, "magnetic_order": "ferromagnetic", "kind_of_order_is_decided_in_this_method": false}, "notes_on_the_results": {"notes": ["The plasma frequency is 2.91 eV in the ab plane and 2.12 along c, with a root mean square of 2.67.", "The resistivity times λ is 33.4 × 10⁻¹⁶ Ω m² in the ab plane and 47.1 along c, with a harmonic mean of 37.0.", "The mean plasma frequency is 1.87 eV for the majority spin and 1.91 eV for the minority spin, which add in squares. In these sums the two spins have 0.13 and 0.16 states per eV and atom, with root-mean-square velocities of 5.22 and 4.74 × 10⁵ m/s. With one relaxation time, the current's spin polarisation is 2%, in favour of the minority spin.", "The remaining notes are on the crystal's structure and ground state.", "The crystal lies 45 meV per atom above another structure of this formula, one from OQMD in space group P6_3mc.", "DFT often gives a metal weak moments that the real one lacks, so this one's may not be real."]}, "run_times": {"this_property": ["r²SCAN single point with band energies, 3 runs (6 atoms, 726 k-points, spin-polarised): from 16 s (bands at 56 k-points) to 30 s (bands at 320 k-points) on 16 vCPUs (AMD EPYC), summing to 64 s.", "BoltzTraP2, band interpolation and Boltzmann transport, 2 runs (6 atoms, 12 bands): 8 s (56 irreducible k-points) and 9 s (120 irreducible k-points) on 4 vCPUs (Intel Xeon).", "Together these used 18 vCPU-minutes."]}}